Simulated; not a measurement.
{"series": "The cleavage of C49 crystals on (1 0 0)", "what_changes": "the crystal", "about": "These values are gathered from the members' own records, and the series may have further members that aren't given here. A pair of members is compared in the methods that have both. The methods disagree on it if two put it in opposite orders, each by more than any stated margin, and it's otherwise too close to tell if one is within that margin. Signs are counted likewise. A percentage is null where the mean size is within the margin. Agreement between methods doesn't show that they're right.", "quantities": [{"quantity": "the lowest relaxed work of separation, in J/m²", "methods_and_checks": ["The work of separation is the energy to part the crystal at a cut, per unit area, and so is the sum of the two new faces' energies. The rigid one moves the two sides apart with no atom relaxed, and the traction is its slope with the opening. r²SCAN relaxed a member in VASP 6.6.1 (a patched build), and any other functional is a single point on its structures, strained to its own lattice but for HSE06 and r²SCAN+rVV10. The main method missed its check against published measurements, most of them taken from abstracts or at second hand: Griffith's toughness was off by 64% (1.3 MPa√m) at the median of 12 measured planes of metallic crystals, and too low in 9, as plastic flow adds to the real one, and the order was right in 60% of the pairs whose measurements differ by over 30%. The plane of lowest toughness was one that is seen to cleave most readily in 36 of 47 crystals."], "members": [{"member": "TiSi2", "note": "No wider cell was searched. r²SCAN gave the host's atoms at the faces moments of up to 0.64 μB, though the crystal isn't a magnet. It tends to overstate metals' magnetism.", "r2SCAN": 4.09, "PBEsol": 4.55, "RPBE": 3.53, "r2SCAN+rVV10": 4.59}, {"member": "ZrSi2", "note": "No wider cell was searched. From either of two starts, a single point for PBEsol's value kept under half the moments of the state that it repeats, so it may be another magnetic state's. r²SCAN gave the host's atoms at the faces moments of up to 0.23 μB, though the crystal isn't a magnet. It tends to overstate metals' magnetism.", "r2SCAN": 3.72, "PBEsol": 4.15, "RPBE": 3.26, "r2SCAN+rVV10": 4.18}, {"member": "HfSi2", "note": "No wider cell was searched. From either of two starts, a single point for PBEsol's value kept under half the moments of the state that it repeats, so it may be another magnetic state's. From either of two starts, a single point for RPBE's value kept under half the moments of the state that it repeats, so it may be another magnetic state's. r²SCAN gave the host's atoms at the faces moments of up to 0.31 μB, though the crystal isn't a magnet. It tends to overstate metals' magnetism.", "r2SCAN": 3.85, "PBEsol": 4.24, "RPBE": 3.28, "r2SCAN+rVV10": 4.34}], "agreement": {"margin": 0.03, "all methods": {"on_each_member's_sign": {"agree": 3, "disagree": 0}, "on_each_pair's_order": {"agree": 2, "disagree": 0, "too_close_to_tell": 1}}, "PBEsol against r2SCAN": {"on_each_member's_sign": {"agree": 3, "disagree": 0}, "on_each_pair's_order": {"agree": 3, "disagree": 0}, "mean_difference": 0.427, "mean_absolute_difference_as_percent_of_the_mean_size": 11.0, "mean_absolute_difference_in_changes_between_members_as_percent_of_their_mean_size": 18.9}, "RPBE against r2SCAN": {"on_each_member's_sign": {"agree": 3, "disagree": 0}, "on_each_pair's_order": {"agree": 2, "disagree": 0, "too_close_to_tell": 1}, "mean_difference": -0.53, "mean_absolute_difference_as_percent_of_the_mean_size": 13.6, "mean_absolute_difference_in_changes_between_members_as_percent_of_their_mean_size": 29.7}, "r2SCAN+rVV10 against r2SCAN": {"on_each_member's_sign": {"agree": 3, "disagree": 0}, "on_each_pair's_order": {"agree": 3, "disagree": 0}, "mean_difference": 0.483, "mean_absolute_difference_as_percent_of_the_mean_size": 12.4, "mean_absolute_difference_in_changes_between_members_as_percent_of_their_mean_size": 10.8}}}, {"quantity": "the rigid work of separation, in J/m²", "methods_and_checks": ["The work of separation is the energy to part the crystal at a cut, per unit area, and so is the sum of the two new faces' energies. The rigid one moves the two sides apart with no atom relaxed, and the traction is its slope with the opening. r²SCAN relaxed a member in VASP 6.6.1 (a patched build), and any other functional is a single point on its structures, strained to its own lattice but for HSE06 and r²SCAN+rVV10. The main method missed its check against published measurements, most of them taken from abstracts or at second hand: Griffith's toughness was off by 64% (1.3 MPa√m) at the median of 12 measured planes of metallic crystals, and too low in 9, as plastic flow adds to the real one, and the order was right in 60% of the pairs whose measurements differ by over 30%. The plane of lowest toughness was one that is seen to cleave most readily in 36 of 47 crystals."], "members": [{"member": "TiSi2", "note": "No wider cell was searched. r²SCAN gave the host's atoms at the faces moments of up to 0.64 μB, though the crystal isn't a magnet. It tends to overstate metals' magnetism.", "r2SCAN": 4.51, "PBEsol": 4.85, "RPBE": 3.91, "r2SCAN+rVV10": 4.99}, {"member": "ZrSi2", "note": "No wider cell was searched. From either of two starts, a single point for PBEsol's value kept under half the moments of the state that it repeats, so it may be another magnetic state's. r²SCAN gave the host's atoms at the faces moments of up to 0.23 μB, though the crystal isn't a magnet. It tends to overstate metals' magnetism.", "r2SCAN": 4.28, "PBEsol": 4.59, "RPBE": 3.74, "r2SCAN+rVV10": 4.73}, {"member": "HfSi2", "note": "No wider cell was searched. From either of two starts, a single point for PBEsol's value kept under half the moments of the state that it repeats, so it may be another magnetic state's. From either of two starts, a single point for RPBE's value kept under half the moments of the state that it repeats, so it may be another magnetic state's. r²SCAN gave the host's atoms at the faces moments of up to 0.31 μB, though the crystal isn't a magnet. It tends to overstate metals' magnetism.", "r2SCAN": 4.42, "PBEsol": 4.65, "RPBE": 3.78, "r2SCAN+rVV10": 4.9}], "agreement": {"margin": 0.03, "all methods": {"on_each_member's_sign": {"agree": 3, "disagree": 0}, "on_each_pair's_order": {"agree": 3, "disagree": 0}}, "PBEsol against r2SCAN": {"on_each_member's_sign": {"agree": 3, "disagree": 0}, "on_each_pair's_order": {"agree": 3, "disagree": 0}, "mean_difference": 0.293, "mean_absolute_difference_as_percent_of_the_mean_size": 6.7, "mean_absolute_difference_in_changes_between_members_as_percent_of_their_mean_size": 47.8}, "RPBE against r2SCAN": {"on_each_member's_sign": {"agree": 3, "disagree": 0}, "on_each_pair's_order": {"agree": 3, "disagree": 0}, "mean_difference": -0.593, "mean_absolute_difference_as_percent_of_the_mean_size": 13.5, "mean_absolute_difference_in_changes_between_members_as_percent_of_their_mean_size": 43.5}, "r2SCAN+rVV10 against r2SCAN": {"on_each_member's_sign": {"agree": 3, "disagree": 0}, "on_each_pair's_order": {"agree": 3, "disagree": 0}, "mean_difference": 0.47, "mean_absolute_difference_as_percent_of_the_mean_size": 10.7, "mean_absolute_difference_in_changes_between_members_as_percent_of_their_mean_size": 13.0}}}, {"quantity": "the peak of the rigid traction, in GPa", "methods_and_checks": ["The work of separation is the energy to part the crystal at a cut, per unit area, and so is the sum of the two new faces' energies. The rigid one moves the two sides apart with no atom relaxed, and the traction is its slope with the opening. r²SCAN relaxed a member in VASP 6.6.1 (a patched build), and any other functional is a single point on its structures, strained to its own lattice but for HSE06 and r²SCAN+rVV10. The main method missed its check against published measurements, most of them taken from abstracts or at second hand: Griffith's toughness was off by 64% (1.3 MPa√m) at the median of 12 measured planes of metallic crystals, and too low in 9, as plastic flow adds to the real one, and the order was right in 60% of the pairs whose measurements differ by over 30%. The plane of lowest toughness was one that is seen to cleave most readily in 36 of 47 crystals."], "members": [{"member": "TiSi2", "note": "No wider cell was searched. r²SCAN gave the host's atoms at the faces moments of up to 0.64 μB, though the crystal isn't a magnet. It tends to overstate metals' magnetism.", "r2SCAN": 30.4, "PBEsol": 31.5, "RPBE": 27.0, "r2SCAN+rVV10": 31.3}, {"member": "ZrSi2", "note": "No wider cell was searched. From either of two starts, a single point for PBEsol's value kept under half the moments of the state that it repeats, so it may be another magnetic state's. r²SCAN gave the host's atoms at the faces moments of up to 0.23 μB, though the crystal isn't a magnet. It tends to overstate metals' magnetism.", "r2SCAN": 25.6, "PBEsol": 27.3, "RPBE": 23.3, "r2SCAN+rVV10": 26.4}, {"member": "HfSi2", "note": "No wider cell was searched. From either of two starts, a single point for PBEsol's value kept under half the moments of the state that it repeats, so it may be another magnetic state's. From either of two starts, a single point for RPBE's value kept under half the moments of the state that it repeats, so it may be another magnetic state's. r²SCAN gave the host's atoms at the faces moments of up to 0.31 μB, though the crystal isn't a magnet. It tends to overstate metals' magnetism.", "r2SCAN": 26.9, "PBEsol": 27.9, "RPBE": 23.8, "r2SCAN+rVV10": 27.8}], "agreement": {"margin": 0.3, "all methods": {"on_each_member's_sign": {"agree": 3, "disagree": 0}, "on_each_pair's_order": {"agree": 3, "disagree": 0}}, "PBEsol against r2SCAN": {"on_each_member's_sign": {"agree": 3, "disagree": 0}, "on_each_pair's_order": {"agree": 3, "disagree": 0}, "mean_difference": 1.27, "mean_absolute_difference_as_percent_of_the_mean_size": 4.6, "mean_absolute_difference_in_changes_between_members_as_percent_of_their_mean_size": 14.6}, "RPBE against r2SCAN": {"on_each_member's_sign": {"agree": 3, "disagree": 0}, "on_each_pair's_order": {"agree": 3, "disagree": 0}, "mean_difference": -2.93, "mean_absolute_difference_as_percent_of_the_mean_size": 10.6, "mean_absolute_difference_in_changes_between_members_as_percent_of_their_mean_size": 22.9}, "r2SCAN+rVV10 against r2SCAN": {"on_each_member's_sign": {"agree": 3, "disagree": 0}, "on_each_pair's_order": {"agree": 3, "disagree": 0}, "mean_difference": 0.867, "mean_absolute_difference_as_percent_of_the_mean_size": 3.1, "mean_absolute_difference_in_changes_between_members_as_percent_of_their_mean_size": 2.1}}}, {"quantity": "Griffith's toughness at its least, in MPa√m", "methods_and_checks": ["The work of separation is the energy to part the crystal at a cut, per unit area, and so is the sum of the two new faces' energies. The rigid one moves the two sides apart with no atom relaxed, and the traction is its slope with the opening. r²SCAN relaxed a member in VASP 6.6.1 (a patched build), and any other functional is a single point on its structures, strained to its own lattice but for HSE06 and r²SCAN+rVV10. The main method missed its check against published measurements, most of them taken from abstracts or at second hand: Griffith's toughness was off by 64% (1.3 MPa√m) at the median of 12 measured planes of metallic crystals, and too low in 9, as plastic flow adds to the real one, and the order was right in 60% of the pairs whose measurements differ by over 30%. The plane of lowest toughness was one that is seen to cleave most readily in 36 of 47 crystals."], "members": [{"member": "TiSi2", "note": "No wider cell was searched. r²SCAN gave the host's atoms at the faces moments of up to 0.64 μB, though the crystal isn't a magnet. It tends to overstate metals' magnetism.", "r2SCAN": 1.05}, {"member": "ZrSi2", "note": "No wider cell was searched. From either of two starts, a single point for PBEsol's value kept under half the moments of the state that it repeats, so it may be another magnetic state's. r²SCAN gave the host's atoms at the faces moments of up to 0.23 μB, though the crystal isn't a magnet. It tends to overstate metals' magnetism.", "r2SCAN": 0.94}, {"member": "HfSi2", "note": "No wider cell was searched. From either of two starts, a single point for PBEsol's value kept under half the moments of the state that it repeats, so it may be another magnetic state's. From either of two starts, a single point for RPBE's value kept under half the moments of the state that it repeats, so it may be another magnetic state's. r²SCAN gave the host's atoms at the faces moments of up to 0.31 μB, though the crystal isn't a magnet. It tends to overstate metals' magnetism.", "r2SCAN": 0.97}]}]}